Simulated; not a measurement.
{"formula": "Mn3Ge", "space_group": "P6_3/mmc", "property": "dilute substitutional solute", "of": {"solute": "Ca"}, "method": {"name": "r²SCAN supercell, relaxed in a fixed cell and corrected for its strain", "program": "dft", "known_error": "In pure non-magnetic metals, plain r²SCAN missed 22 measured heats of solution by 0.13 eV on average and up to 0.5, 32 changes of volume by 0.6 Å³ and up to 3.8, with transition metals' the worst, and 18 bindings with a vacancy by 0.07 eV and up to 0.2, and all three heats at saturation were 0.3 to 0.7 eV too high; no compound was checked; no magnet was checked in this functional."}, "notes": ["One atom of Ca took the place of one of Mn or Ge in a ferrimagnetic supercell of 64 atoms that repeats every 10.3 Å, and the atoms were relaxed in the fixed cell. Each of three unlike sites was calculated.", "No site between the atoms was calculated. Each relaxation kept its starting symmetry, so a lower form with less would have been missed. Zero-point motion and the entropy of vibrations are left out.", "The remaining notes are on the crystal's structure and ground state.", "A real form can lie above another if it is made at high pressure or temperature. DFT can also misrank two forms, as r²SCAN puts rutile above anatase, and hcp Co above bcc.", "r²SCAN can give a metal moments that are too large, or that the real one lacks, and can choose the wrong order.", "r²SCAN's large moments on Mn made several metals' volumes over 5% too large in our tests."], "caution": "Some of these results are doubtful; see the notes after them.", "structure": {"cell": {"a": 5.35, "c": 4.41}, "sites": [["Mn", "6h", 0.8339, 0.6678, 0.25], ["Ge", "2c", "1/3", "2/3", 0.25]], "relaxed_in": "r²SCAN", "starting_structure": "a calculated one from the Materials Project"}, "values": {"replaces": "Mn", "heat_of_solution_from_its_element_eV": 1.35, "chemical_potential_of_the_replaced_atom_for_that_heat_from_its_element_eV": -0.05, "heat_of_solution_at_saturation_eV": 2.89, "change_of_volume_Å3_per_solute_atom": 27.4}, "ground_state": {"method": "r²SCAN", "program": "dft", "energy_above_hull_meV_per_atom": 36, "magnetic_order": "ferrimagnetic"}, "notes_on_the_results": {"notes": ["Its heat of solution on Mn is 1.35 eV, counted from fcc Ca (space group Fm-3m). That is for the growth of the host that favours the solute most, with a chemical potential, counted from the element at 0 K, of −0.05 eV for Mn, in equilibrium with solid Mn₅Ge₂ from the Materials Project. It would be 1.73 eV on Mn and 2.63 eV on Ge, in the growth that favours each. At saturation the heat on Mn is 2.89 eV, with chemical potentials, counted from the elements at 0 K, of −1.53 eV for Ca and −0.05 eV for Mn, in equilibrium with solid Mn₄Ge from our own calculations and solid CaMn₂Ge₂ from the Materials Project. That heat depends on how stable solid Mn₄Ge really is, for which only a predicted structure was used. The higher that is, the less dissolves. The host lies 36 meV per atom above its competing phases, which set the chemical potentials. Its own atoms' are on average that much higher, and one element's may be several times that, which would shift the heats.", "Relaxing moves the nearest atoms: 8 Mn by 0.12 Å outwards on average; 4 Ge by 0.12 Å outwards on average. By the cell's stress and the host's bulk modulus, each atom of Ca would swell the crystal by 27.4 Å³, or 200% of a mean atom's volume. For the fixed cell's strain, 0.13 eV has been taken off its energy there. For so large a misfit, larger cells changed the heats by up to 0.2 eV in our tests. The Ca has next to no moment. It changes the crystal's net moment by −2.77 μB.", "The remaining notes are on the crystal's structure and ground state.", "Another structure of this formula, one from our own calculations in space group I4/mmm, lies 29 meV per atom below the crystal.", "A non-collinear magnetic order, of which none was calculated, is likely to be lower.", "In its magnetic order, a distortion strains the crystal by up to 0.6% and shifts atoms by up to 0.06 Å, which is averaged out in the structure that is given."]}, "run_times": {"this_property": ["Choice of a supercell: 2 s on 16 vCPUs (Intel Xeon).", "r²SCAN single point (8 atoms, 1,536 k-points, spin-polarised): 42 s on 4 vCPUs (Intel Xeon 6975P-C).", "r²SCAN single point, 4 runs (spin-polarised): from 21 s (8 atoms, 1,536 k-points) to 6.7 min (64 atoms, 192 k-points) on 16 vCPUs (AMD EPYC), summing to 14 min.", "r²SCAN single point (64 atoms, 192 k-points, spin-polarised): 5.8 min on 32 vCPUs (AMD EPYC).", "r²SCAN relaxation in a fixed cell, 6 runs (64 atoms, 3×3×3 k-mesh, spin-polarised): from 3.1 min to 6.2 min (both of those: 5 steps) on 16 vCPUs (AMD EPYC), summing to 31 min.", "Together these used 15 vCPU-hours.", "Its runs, timed or not, include those on the perfect crystal, but not any shared ones behind its elements' energies and its competing phases."]}}